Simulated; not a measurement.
{"formula": "AgNiSe2", "space_group": "R-3m", "property": "magnetic ordering temperature, exchange couplings and magnons", "method": {"name": "r²SCAN linear response, with a classical Monte Carlo", "program": "The DFT code and UppASD 6.0.2"}, "notes": ["The spins are turned slightly, with all the electrons free to relax, and the energy is mapped on E = −Σ J e·e over pairs of unit vectors, so a positive J favours parallel spins.", "The Curie–Weiss temperature is much rougher than an ordering temperature, and can have the wrong sign where couplings compete.", "A coupling's neighbours are the number of such pairs that an atom of its first site has, on average.", "The remaining notes are on the crystal's structure and ground state.", "Without a U, r²SCAN can turn an insulating sulfide or selenide with moments into a metal, as r²SCAN did GaV₄S₈ in our tests, though most such metals had no gap in HSE06 either.", "r²SCAN can give a metal moments that are too large, or that the real one lacks, and can choose the wrong order."], "caution": "Some of these results are doubtful; see the notes after them.", "structure": {"cell": {"a": 3.566, "c": 22.641}, "sites": [["Ag", "3a", 0, 0, 0], ["Ni", "3b", 0, 0, 0.5], ["Se", "6c", 0, 0, 0.11]], "relaxed_in": "r²SCAN", "starting_structure": "a calculated one from the Alexandria database"}, "values": {"neel_temperature_K": 340, "mean_field_temperature_K": 418, "curie_weiss_temperature_K": 304, "model_keeps_the_order": true, "magnon_bandwidth_meV": 348, "fastest_magnon_speed_km_per_s": 45, "mean_spins_with_what_they_induce_μB": {"Ni": 0.93}, "chief_couplings": [{"pair": "Ni–Ni", "distance_Å": 3.57, "neighbours": 6, "spins": "parallel", "J_meV": 11.5}, {"pair": "Ni–Ni", "distance_Å": 6.18, "neighbours": 6, "spins": "parallel", "J_meV": -0.47}, {"pair": "Ni–Ni", "distance_Å": 7.13, "neighbours": 6, "spins": "parallel", "J_meV": 4.9}, {"pair": "Ni–Ni", "distance_Å": 9.31, "neighbours": 12, "spins": "opposed", "J_meV": -0.35}, {"pair": "Ni–Ni", "distance_Å": 10.59, "neighbours": 12, "spins": "opposed", "J_meV": -0.46}]}, "ground_state": {"method": "r²SCAN", "program": "dft", "energy_above_hull_meV_per_atom": 61, "magnetic_order": "antiferromagnetic"}, "notes_on_the_results": {"notes": ["In this calculation it is a metal.", "All of one atom's couplings add up to: Ni +108 meV. In such a sum each counts as positive where it favours this order. The model fades them out between 12 and 24 Å, and each sum is of the faded ones, though the chief couplings are given whole. In the model, parallel spins lie 15 meV per spin above this order, with the structure held.", "In the model this order is stable against every small turn, so no spiral, canting or other order lies lower.", "Moments this small change their size as they turn, which the model leaves out, so the temperatures may be wrong by a factor of two or more.", "The magnons are from linear spin-wave theory without anisotropy. The long waves' speed in the slowest direction couldn't be settled. The higher magnons would be broadened by the electrons' spin flips. The model holds these small moments at a fixed size, so its magnons may be far off.", "The response is on a k-mesh of 675 points, with a smearing of 0.1 eV.", "A metal's distant couplings converge slowly. In our test on 142 metals of up to 16 atoms, by the force theorem, a k-mesh 1.5 times as fine, with the couplings faded out by 36 Å, changed the mean-field temperature by a median 1%. It changed those stiffnesses and magnon speeds that we would give as values by a median 3%, and one in ten by over 14%, and it reversed the order's stability against small turns in 9 of the metals.", "The remaining notes are on the crystal's structure and ground state.", "The Ni ions lie on a symmetry axis and, by a rough count from the net moment, may have their d level partly filled, and no run started from a Jahn–Teller distortion that alternates from ion to ion. So r²SCAN could have missed a gap that needs such a distortion, or an order of the orbitals or charges."]}, "run_times": {"this_property": ["r²SCAN single point (8 atoms, 121 k-points, spin-polarised, light settings): 8 s on 4 vCPUs (Intel Xeon).", "r²SCAN single point with exchange couplings (8 atoms, 675 k-points, spin-polarised): 7.0 min on 8 vCPUs (Intel Xeon).", "UppASD, classical Heisenberg Monte Carlo temperature scan with the model's ground state and spin waves (2 spins and 692 couplings per cell, supercells of some thousands of spins): 7.5 min on 2 vCPUs (AMD EPYC).", "Together these used 71 vCPU-minutes."]}}